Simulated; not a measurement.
{"formula": "MgFe2Cr3O8", "space_group": "Cm", "property": "a calculation that gave no result", "of": {"calculation": "the spins' linear response", "settings": {"transition": "Néel", "functional": "r2SCAN"}}, "method": {"name": "the spins' linear response, for the crystal as relaxed in r²SCAN+U (U = 2.5 eV on Fe and 1 eV on Cr)", "program": "dft"}, "notes": ["The remaining notes are on the crystal's structure and ground state.", "In our tests on oxides, the gap in r²SCAN with a U missed measured ones by 0.5 eV on average, and was about as often too wide as too narrow.", "r²SCAN+U can choose the wrong magnetic order, or give one to a crystal that really has none.", "With a U, an order of the d orbitals can distort a crystal far more than it really does."], "structure": {"cell": {"a": 10.271, "b": 5.931, "c": 5.913, "beta": 124.68}, "sites": [["Mg", "2a", 0, 0, 0], ["Fe", "2a", 0.2482, 0, 0.7503], ["Fe", "2a", 0.6233, 0, 0.8718], ["Cr", "2a", 0.6258, 0, 0.3717], ["Cr", "4b", 0.3744, 0.2502, 0.3729], ["O", "2a", 0.3856, 0, 0.6098], ["O", "2a", 0.3884, 0, 0.1606], ["O", "2a", 0.8641, 0, 0.1363], ["O", "2a", 0.8636, 0, 0.5903], ["O", "4b", 0.1105, 0.2721, 0.6047], ["O", "4b", 0.137, 0.2692, 0.1375]], "relaxed_in": "r²SCAN+U (U = 2.5 eV on Fe and 1 eV on Cr)", "starting_structure": "a calculated one from the Materials Project"}, "ground_state": {"method": "r²SCAN+U", "program": "dft", "energy_above_hull_meV_per_atom": 11, "magnetic_order": "antiferromagnetic"}, "notes_on_the_results": {"notes": ["The calculation in r²SCAN gave no ordering temperature. The response leaves out the U with which the crystal was relaxed. In this calculation its electrons settled in a metallic state, which is probably not their lowest, so there are no values.", "The remaining notes are on the crystal's structure and ground state.", "The crystal's structure is within 0.1 Å of space group R3m.", "The crystal's relaxation began in space group R3m with 14 atoms in the primitive cell, and didn't keep that symmetry."]}, "run_times": {"this_calculation": ["r²SCAN single point (28 atoms, 64 k-points, spin-polarised, light settings): 58 s on 16 vCPUs (AMD EPYC)."]}}